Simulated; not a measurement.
{"formula": "CoPdTe4", "space_group": "C2/m", "property": "orbital make-up of the electronic states", "method": {"name": "r²SCAN+rVV10, with Löwdin's projections of the states", "program": "our DFT code", "known_error": "In our tests on 61 crystals, our DFT code and VASP agreed within 0.05 eV on a centre and 1 point on a share nine times in ten, but another choice of orbitals often changes a share by 10 to 60% of itself, and typically moves a centre by 0.1 eV, or by 0.3 for an early metal's d and 0.7 for a metal's p."}, "notes": ["Our DFT code projects the states on free atoms' orbitals, made orthogonal by Löwdin's method, and our own script averages over energy, so counts and shares are approximate.", "A shell's centre is the mean energy of the middle 80% of its filled states, over all its element's atoms, and its marks are the means around their 10% and 90% points. Its count includes its share of the bonds, so a formally empty shell has one too.", "Energies are from the Fermi level, and states are counted down to −12 eV, or −17 for Te 5s and Te 5p. A shell may have gaps between its marks, so its centre is a mean and needn't be a level. Weight in a distant band can pull a mark far out, and the centre too.", "Densities of states are of both spins, and are converged to about 5%, except beside narrow peaks and in dips. Those at the Fermi level are averaged over about 0.1 eV, so beside a steep edge they take in its tail.", "The rest of the states lies in shells that aren't named, such as most elements' outer s, or in no orbital, as between the atoms. Most metals' empty p shells aren't projected on, so their neighbours' counts and shares take in part of that weight.", "These states are calculated without spin–orbit coupling, which would split Te 5p."], "structure": {"cell": {"a": 12.611, "b": 3.889, "c": 6.853, "beta": 122.7}, "sites": [["Co", "2a", 0, 0, 0], ["Pd", "2d", 0, 0.5, 0.5], ["Te", "4i", 0.1263, 0, 0.8119], ["Te", "4i", 0.3775, 0, 0.7229]], "relaxed_in": "r²SCAN+rVV10", "starting_structure": "a calculated one, made by putting other elements into a structure from the Materials Project or the Crystallography Open Database and relaxing it with the learned potential PET-OMat"}, "values": {"filled_shells": {"Co 3d": {"electrons_per_atom": 8.0, "centre_eV": -1.69, "lower_mark_eV": -3.5, "upper_mark_eV": -0.7}, "Pd 4d": {"electrons_per_atom": 9.1, "centre_eV": -3.9, "lower_mark_eV": -5.5, "upper_mark_eV": -2.3}, "Te 5s": {"electrons_per_atom": 1.9, "centre_eV": -11.61, "lower_mark_eV": -13.0, "upper_mark_eV": -7.2}, "Te 5p": {"electrons_per_atom": 4.1, "centre_eV": -3.4, "lower_mark_eV": -5.9, "upper_mark_eV": -0.8}}, "states_at_the_fermi_level_per_eV_per_atom": 0.31, "mean_states_per_eV_per_atom_in_ranges_from_the_fermi_level": {"−1.5 to 0 eV": 0.86, "−0.3 to 0 eV": 0.38, "0 to 0.3 eV": 0.31, "0 to 1.5 eV": 0.49}, "shares_at_the_fermi_level_percent": {"Te 5p": 71, "Co 3d": 16, "Pd 4d": 6, "Te 5s": 3, "the rest": 4}, "states_at_the_fermi_level_per_eV_per_atom_of_its_element": {"Co 3d": 0.29, "Pd 4d": 0.12, "Te 5s": 0.013, "Te 5p": 0.33}}, "ground_state": {"method": "r²SCAN+rVV10", "program": "our DFT code", "energy_above_hull_meV_per_atom": 10, "magnetic_order": "none"}, "notes_on_the_results": {"notes": ["Within 1.5 eV of the Fermi level the density of states, per eV and atom and averaged over about 0.1 eV, is highest (1.40) at −1.25 eV. Within 1.5 eV of the Fermi level it is lowest (0.29) at +0.10 eV."]}, "run_times": {"this_property": ["Our DFT code, r²SCAN+rVV10 single point with density of states (6 atoms, 11×11×11 k-mesh, 19×19×19 k-mesh for the density of states): 75 s on 16 vCPUs (AMD EPYC)."]}}